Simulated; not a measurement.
{"formula": "YOF", "space_group": "P4/nmm", "property": "point defect", "of": {"defect": "Mg on Y's site"}, "method": {"name": "HSE06 supercell at one k-point, with the atoms held where r²SCAN left them after a search in PBEsol, and corrected for its size", "program": "VASP 6.6.1, with our DFT code for the band gap and the permittivities, and pydefect 0.10.1 for the correction", "known_error": "Only two deep acceptors' levels were checked, which were 0.06 and 0.13 eV deeper than measured; it binds localised holes less deeply than our study in r²SCAN, by up to 2 eV in the widest gaps."}, "notes": ["Charges from +1 to −1 were calculated, in a supercell of 60 atoms whose images lie 10.2 Å apart. There, at one mean-value k-point, away from Γ, VASP relaxed seven defect structures with PBEsol, and then, with r²SCAN, the best at each charge that the defect held. A relaxation stops, often at its first step in the second functional, once it is predicted to gain under 4 meV more in the first or 8 meV in the second, and that gain is counted. One that runs out of steps may have up to 50 meV left. The size correction (after Kumagai and Oba) uses a static permittivity of 9.2 to 15.8 by axis.", "Only the nearest neighbours are listed, so longer bonds may be left out.", "The remaining notes are on the crystal's structure and ground state.", "A real form can lie above another if it is made at high pressure or temperature. DFT can also misrank two forms, as r²SCAN puts rutile above anatase, and hcp Co above bcc.", "The gap in r²SCAN is typically 20 to 30% too narrow, by our tests."], "caution": "Some of these results are doubtful; see the notes after them.", "structure": {"origin_choice": 2, "cell": {"a": 3.833, "c": 5.45}, "sites": [["Y", "2c", 0.25, 0.25, 0.2113], ["O", "2a", 0.75, 0.25, 0], ["F", "2b", 0.75, 0.25, 0.5]], "relaxed_in": "r²SCAN", "starting_structure": "a calculated one from the Materials Project"}, "values": {"host_band_gap_eV": 6.64, "stable_charges": [0, -1], "further_charges_may_be_stable": true, "transition_levels": [{"charges": "0/-1", "above_valence_band_eV": 0.84, "below_conduction_band_eV": 5.8}]}, "ground_state": {"method": "r²SCAN", "program": "our DFT code", "energy_above_hull_meV_per_atom": 17, "magnetic_order": "none"}, "notes_on_the_results": {"notes": ["VASP then ran HSE06 on three of the defect's structures and on the perfect cell, with the atoms held. Those are the states that were stable in r²SCAN or might become so, and the hybrid hasn't tested any other charge. The valence-band top is the perfect cell's highest level, moved by r²SCAN's step from its k-point to the true top, and the gap of 6.6 eV is HSE06's by our DFT code.", "As the Fermi level rises through the gap, the defect's charge goes from 0 to −1. (0/−1) lies 0.84 eV above the valence-band top and 5.80 eV below the conduction-band bottom. No positive state was found to be stable in the gap (but no starting structure put a second hole into the first one's distortion).", "Counting from the valence-band top, the study from r²SCAN's energies, in the same gap, has (0/−1) at 1.40 eV. That study's energy at a charge of 0 isn't plain r²SCAN's, whose self-interaction tends to spread a carrier. The trapped hole's energy is taken from its orbital, as calculated in the same structure without that carrier.", "At a charge of −1, it has 4 O at 2.03 Å, where Y had 4 O at 2.24 Å and 4 F at 2.48 Å, and lies 0.5 Å off the site. At a charge of 0, with one unpaired electron and 87% of the atoms' spin on two O, it has 4 O at 2.01 to 2.09 Å and 2 F at 2.49 to 2.64 Å, where Y had 4 O at 2.24 Å and 4 F at 2.48 Å, and lies 0.3 Å off the site.", "With self-interaction taken out, the study in r²SCAN traps a hole 1.40 eV from the valence-band top, at a charge of 0. Methods can differ by half an eV or more on such a carrier, even on one structure.", "HSE06 often makes so wide a gap too narrow, by a few tenths of an eV or, in the widest, by over 2 eV, so levels may lie further from one edge or both than is given, and one just inside the true gap may be missed.", "The remaining notes are on the crystal's structure and ground state.", "The crystal lies 17 meV per atom above another structure of this formula, a measured one (COD 2106385) in space group R-3m."]}, "run_times": {"this_property": ["Our DFT code, r²SCAN single point (6 atoms, 108 k-points): 4 s on 4 vCPUs (AMD EPYC).", "Our DFT code, HSE06 single point with band energies (6 atoms, 64 k-points, bands at 4 k-points): 15 s on 16 vCPUs (AMD EPYC).", "Our DFT code, r²SCAN single point with band energies (6 atoms, 216 k-points, bands at 4 k-points): 5 s on 4 vCPUs (AMD EPYC).", "Our DFT code, r²SCAN DFPT Γ-point phonons, permittivity and Born charges with their ground state (6 atoms, 108 k-points, 108-point k-mesh for the density and further k-points of its own for the field's response): 17 s on 4 vCPUs (AMD EPYC).", "pydefect, finite-size charge corrections, 15 runs: 2 to 3 s each on 4 vCPUs, summing to 31 s.", "Its runs, timed or not, include those on the perfect crystal, and the semilocal search for the defect's structures."]}}